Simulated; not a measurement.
{"material": "amorphous SiO₂/largely crystalline HfO₂ with an oxide layer of 75% Ba and 25% Rb", "family": "dipole layers between amorphous silica and largely crystalline hafnia", "design": {"dopant": "Ba", "codopant": "Rb", "share": 25}, "added_cations_1e14_per_cm2": {"Ba": 5.44, "Rb": 1.81}, "method": "Learned potentials made this structure. NEP89 quenched the two films, and PET-MAD relaxed them, and then, with every mass set to 25 u, melted the middle of the stack at 5000 K, held it at 3200 K for 4.5 ps, cooled it to 1400 K in 9 ps and then to 100 K, and relaxed it. r²SCAN at 500 eV (PAW, Γ point, dipole correction) then relaxed it for up to 12 steps, towards 0.12 eV/Å. Atoms tagged 0 stayed where the potentials put them, and those tagged 2 moved as one body. The undoped stacks' and crystalline oxides' values were calculated beforehand in the DFT code, with the same PAW files. A threshold shift is the vacuum step of a blank, which is the same stack with a layer of HfO₂, less this stack's.", "check_against_measurements": "This method missed its check: for six elements, differences between mean shifts were 0.32 V off, where 0.25 was allowed and predicting no change gives 0.44. That supports a large change's direction, and not its size. The other quantities are unchecked. No measured shift was compared for Ba. No measured shift was compared for Rb.", "limits": "There is no silicon channel, gate metal or fixed charge, and the layer was put at the interface by hand. The potentials have no explicit long-range electrostatics. PET-MAD's energies favour large dipoles more than r²SCAN's do, so it probably exaggerates differences between layers. The slab's free faces can set its gap. The melt's height is fixed by an assumed volume for each oxide, which the added thickness mostly repeats.", "note": "This is one small glass. Its step scatters from glass to glass by 0.6 to 1.2 V, depending on the layer, so only the mean of many is a prediction. A state's shares are as the DFT code divides it among the atoms, and another division would give other shares.", "zero_of_the_shifts": "The blank only adds HfO₂ to HfO₂, which should shift nothing, yet its vacuum step lies 0.26 ± 0.05 V from that of the stack with no layer, for an unknown cause. So the zero of these shifts is unsure by about that much, and those from the blank were mostly more negative than the measured ones.", "threshold_shift_of_all_cells_V": {"mean": -1.419, "standard_error": 0.091, "cells": 123, "mean_from_the_stack_with_no_layer": -1.155}, "r2SCAN": {"vacuum_step_hafnia_less_silica_eV": -0.385, "slab_gap_eV": 3.646, "highest_filled_state_shares": {"O": 0.96, "Si": 0.01, "Hf": 0.0, "Ba": 0.02, "Rb": 0.0}, "lowest_empty_state_shares": {"O": 0.7, "Si": 0.23, "Hf": 0.0, "Ba": 0.05, "Rb": 0.02}, "threshold_shift_V": -2.001, "largest_force_left_eV_per_angstrom": 0.078, "dopants": {"Ba": {"effective_coordination_number": 5.09, "oxygen_bond_angstrom": 2.658, "share_of_its_oxygens_on_Si": 0.57, "share_of_its_oxygens_on_Hf": 0.48}, "Rb": {"effective_coordination_number": 5.46, "oxygen_bond_angstrom": 2.906, "share_of_its_oxygens_on_Si": 0.7, "share_of_its_oxygens_on_Hf": 0.4}}, "Si_O_Si_bridges": 43, "oxygens_on_one_Si": 10, "O_O_bonds": 0}, "structure_from_the_learned_potentials": {"cell_angstrom": [10.5, 10.5, 30.0], "elements": "O Si Si Si O O O Si O O O Si Si O Si O Si Si Si O Si O O Si O O O Si Si O O O O O Si O O Si O O Si O O O O Si O O Si O O O O Si O Si O O O Si Si O O Si O O O O O O O O Hf O O Hf O O O O Hf O O Hf Hf O Hf O O O Hf O Hf O O O O O Hf O Hf O O O Hf O O Hf O O Hf Hf O O Hf O O O O Hf Hf O O O O Hf O Hf O O Hf O O O Hf O O O Hf O Hf O O Hf Ba Ba O Rb Ba O Ba O O O Ba O O Rb Ba", "tags": "111000111110010001101110010110011100010110000011001010110000011100100001212122111212211222111112212121112212111121222211221111222212112222221121111111111111111", "positions_angstrom": [[2.97, 2.692, 14.651], [5.134, 3.536, 11.229], [6.443, 7.311, 9.34], [1.159, 3.825, 6.156], [6.919, 7.622, 6.171], [6.469, 1.469, 6.393], [10.176, 4.042, 10.028], [9.26, 3.242, 11.118], [0.231, 0.977, 13.921], [9.237, 10.29, 15.634], [1.783, 8.509, 15.808], [8.874, 3.632, 6.481], [10.361, 4.846, 8.656], [3.362, 8.476, 13.643], [3.841, 4.795, 5.96], [1.033, 4.197, 7.742], [7.846, 0.888, 7.07], [7.086, 1.395, 9.969], [4.49, 9.577, 13.185], [4.77, 3.497, 5.56], [7.208, 5.596, 11.822], [5.99, 0.234, 10.248], [3.291, 6.333, 15.114], [8.081, 8.376, 7.055], [1.217, 0.791, 8.392], [8.29, 4.351, 11.763], [1.856, 8.238, 7.573], [2.336, 7.541, 14.656], [0.893, 10.215, 9.724], [8.982, 2.022, 6.774], [10.392, 9.069, 9.025], [5.721, 4.893, 11.9], [4.106, 9.791, 11.595], [7.65, 6.482, 13.04], [2.26, 1.358, 7.29], [3.602, 4.779, 7.559], [3.718, 9.927, 8.783], [10.063, 1.146, 15.506], [2.317, 4.683, 5.367], [8.463, 1.879, 10.728], [3.422, 1.935, 13.36], [7.567, 8.204, 8.615], [1.594, 2.268, 6.141], [10.159, 4.002, 5.53], [4.715, 6.122, 5.638], [6.066, 3.047, 6.444], [1.928, 9.22, 10.384], [5.948, 9.169, 13.598], [0.318, 7.854, 8.049], [0.245, 6.421, 8.822], [0.238, 0.536, 11.053], [8.157, 9.908, 6.514], [2.224, 1.635, 12.293], [4.162, 3.597, 8.501], [10.33, 2.85, 12.262], [4.719, 9.727, 10.111], [7.372, 3.883, 5.919], [3.384, 2.216, 8.102], [7.768, 0.681, 8.656], [3.17, 9.232, 7.407], [5.41, 7.195, 6.648], [4.044, 3.988, 10.072], [7.199, 6.331, 10.356], [0.641, 1.417, 12.408], [5.585, 6.609, 8.163], [2.811, 0.039, 6.513], [4.548, 2.656, 12.413], [9.612, 7.793, 6.928], [8.996, 4.578, 7.804], [4.389, 8.449, 6.716], [5.712, 3.369, 8.015], [5.314, 8.198, 10.097], [4.207, 0.015, 24.204], [9.78, 3.38, 18.866], [5.68, 0.016, 22.819], [2.756, 10.466, 20.498], [2.915, 8.772, 24.576], [8.2, 7.014, 22.625], [9.549, 1.69, 20.709], [9.394, 8.718, 20.159], [0.312, 1.563, 18.978], [8.203, 3.515, 22.626], [1.714, 0.108, 18.833], [4.208, 3.515, 24.207], [6.792, 5.268, 23.111], [1.652, 6.818, 18.848], [8.795, 3.937, 17.024], [5.675, 7.016, 22.817], [0.108, 1.765, 24.627], [0.108, 8.766, 24.63], [5.71, 1.95, 19.134], [7.245, 7.044, 18.855], [8.437, 3.452, 20.503], [9.307, 0.365, 18.615], [2.061, 5.212, 20.887], [2.954, 0.016, 22.618], [5.355, 8.764, 24.632], [1.67, 1.772, 20.957], [9.46, 3.515, 24.207], [5.383, 8.802, 17.167], [1.541, 5.27, 23.105], [4.744, 3.835, 19.676], [3.977, 9.058, 19.831], [1.744, 8.75, 21.051], [1.545, 1.767, 23.104], [0.424, 7.018, 22.814], [6.958, 8.71, 20.992], [6.795, 1.765, 23.112], [4.88, 1.841, 17.436], [7.282, 3.543, 18.668], [5.764, 8.615, 19.012], [8.353, 7.106, 20.557], [5.68, 3.516, 22.82], [8.06, 5.291, 15.942], [1.544, 8.768, 23.103], [0.429, 0.017, 22.814], [0.106, 5.267, 24.63], [5.353, 5.267, 24.633], [9.629, 5.478, 20.288], [3.032, 3.306, 20.525], [9.457, 7.016, 24.207], [8.206, 0.009, 22.626], [10.485, 5.092, 17.136], [1.878, 3.425, 18.88], [4.695, 6.714, 19.711], [8.32, 10.487, 20.364], [2.952, 3.518, 22.623], [9.462, 0.013, 24.206], [8.166, 5.268, 24.58], [8.168, 1.768, 24.582], [2.86, 7.182, 20.375], [2.912, 5.272, 24.576], [0.632, 1.379, 16.735], [7.114, 5.189, 20.949], [6.793, 8.766, 23.11], [2.948, 7.025, 22.621], [0.427, 3.518, 22.814], [2.916, 1.768, 24.576], [4.204, 7.017, 24.205], [5.356, 1.765, 24.633], [0.657, 5.082, 19.037], [7.037, 1.94, 20.919], [8.166, 8.765, 24.583], [5.971, 5.326, 18.989], [2.577, 7.199, 11.411], [9.852, 5.254, 14.088], [5.388, 5.287, 17.204], [8.714, 9.138, 12.947], [5.902, 6.933, 15.31], [4.079, 0.514, 13.88], [3.221, 4.226, 16.552], [1.181, 7.011, 13.6], [9.151, 2.562, 15.591], [4.142, 1.48, 20.324], [3.107, 0.173, 16.485], [6.231, 2.719, 10.374], [6.619, 0.039, 19.129], [6.658, 0.466, 15.774], [10.356, 8.72, 17.476]]}, "structure_after_r2SCAN": {"cell_angstrom": [10.5, 10.5, 30.0], "elements": "O Si Si Si O O O Si O O O Si Si O Si O Si Si Si O Si O O Si O O O Si Si O O O O O Si O O Si O O Si O O O O Si O O Si O O O O Si O Si O O O Si Si O O Si O O O O O O O O Hf O O Hf O O O O Hf O O Hf Hf O Hf O O O Hf O Hf O O O O O Hf O Hf O O O Hf O O Hf O O Hf Hf O O Hf O O O O Hf Hf O O O O Hf O Hf O O Hf O O O Hf O O O Hf O Hf O O Hf Ba Ba O Rb Ba O Ba O O O Ba O O Rb Ba", "tags": "111000111110010001101110010110011100010110000011001010110000011100100001212122111212211222111112212121112212111121222211221111222212112222221121111111111111111", "positions_angstrom": [[2.702, 2.53, 14.465], [5.113, 3.498, 11.227], [6.453, 7.294, 9.336], [1.159, 3.825, 6.156], [6.919, 7.622, 6.171], [6.469, 1.469, 6.393], [10.196, 4.02, 10.014], [9.282, 3.202, 11.099], [0.153, 0.782, 13.759], [9.126, 9.982, 15.358], [1.526, 8.186, 15.588], [8.874, 3.632, 6.481], [10.361, 4.846, 8.656], [3.248, 8.403, 13.551], [3.841, 4.795, 5.96], [1.033, 4.197, 7.742], [7.846, 0.888, 7.07], [7.079, 1.362, 9.98], [4.413, 9.468, 13.106], [4.77, 3.497, 5.56], [7.224, 5.542, 11.782], [6.009, 0.182, 10.258], [3.072, 6.072, 14.738], [8.081, 8.376, 7.055], [1.217, 0.791, 8.392], [8.303, 4.305, 11.722], [1.856, 8.238, 7.573], [2.169, 7.353, 14.387], [0.889, 10.207, 9.698], [8.982, 2.022, 6.774], [10.392, 9.069, 9.025], [5.742, 4.834, 11.904], [4.047, 9.752, 11.536], [7.676, 6.45, 12.971], [2.26, 1.358, 7.29], [3.602, 4.779, 7.559], [3.718, 9.927, 8.783], [9.874, 0.883, 15.277], [2.317, 4.683, 5.367], [8.448, 1.862, 10.726], [3.34, 1.804, 13.244], [7.567, 8.204, 8.615], [1.594, 2.268, 6.141], [10.159, 4.002, 5.53], [4.715, 6.122, 5.638], [6.066, 3.047, 6.444], [1.927, 9.216, 10.342], [5.865, 8.989, 13.448], [0.318, 7.854, 8.049], [0.245, 6.421, 8.822], [0.149, 0.502, 10.953], [8.157, 9.908, 6.514], [2.2, 1.446, 12.131], [4.162, 3.597, 8.501], [10.368, 2.796, 12.219], [4.72, 9.698, 10.099], [7.372, 3.883, 5.919], [3.384, 2.216, 8.102], [7.768, 0.681, 8.656], [3.17, 9.232, 7.407], [5.41, 7.195, 6.648], [4.041, 3.996, 10.066], [7.191, 6.263, 10.308], [0.611, 1.318, 12.31], [5.585, 6.609, 8.163], [2.811, 0.039, 6.513], [4.467, 2.622, 12.378], [9.612, 7.793, 6.928], [8.996, 4.578, 7.804], [4.389, 8.449, 6.716], [5.712, 3.369, 8.015], [5.327, 8.174, 10.089], [3.894, -0.343, 23.856], [9.475, 3.072, 18.56], [5.366, -0.342, 22.471], [2.439, 10.102, 20.157], [2.601, 8.415, 24.228], [7.886, 6.657, 22.276], [9.234, 1.366, 20.402], [9.083, 8.405, 19.849], [0.029, 1.261, 18.698], [7.889, 3.158, 22.278], [1.363, -0.264, 18.515], [3.894, 3.158, 23.858], [6.478, 4.911, 22.762], [1.399, 6.45, 18.482], [8.5, 3.595, 16.712], [5.361, 6.659, 22.468], [-0.205, 1.408, 24.279], [-0.206, 8.409, 24.281], [5.402, 1.631, 18.797], [6.945, 6.724, 18.511], [8.119, 3.116, 20.174], [8.995, 0.073, 18.292], [1.742, 4.86, 20.538], [2.64, -0.341, 22.27], [5.042, 8.407, 24.284], [1.352, 1.414, 20.607], [9.146, 3.158, 23.859], [5.09, 8.49, 16.838], [1.227, 4.912, 22.757], [4.428, 3.515, 19.328], [3.643, 8.71, 19.446], [1.437, 8.383, 20.7], [1.231, 1.41, 22.755], [0.11, 6.661, 22.466], [6.634, 8.373, 20.642], [6.481, 1.408, 22.764], [4.596, 1.548, 17.096], [6.977, 3.198, 18.33], [5.454, 8.282, 18.681], [8.045, 6.79, 20.217], [5.366, 3.159, 22.471], [7.816, 4.973, 15.654], [1.23, 8.41, 22.754], [0.115, -0.34, 22.465], [-0.208, 4.91, 24.281], [5.039, 4.909, 24.284], [9.326, 5.188, 19.935], [2.733, 2.949, 20.187], [9.144, 6.659, 23.858], [7.892, -0.348, 22.278], [10.241, 4.731, 16.788], [1.566, 3.067, 18.563], [4.406, 6.378, 19.378], [7.998, 10.173, 20.023], [2.638, 3.16, 22.274], [9.149, -0.344, 23.857], [7.852, 4.911, 24.232], [7.855, 1.41, 24.233], [2.568, 6.828, 20.035], [2.598, 4.914, 24.228], [0.395, 1.189, 16.514], [6.812, 4.842, 20.597], [6.479, 8.409, 22.761], [2.634, 6.668, 22.272], [0.113, 3.161, 22.466], [2.602, 1.411, 24.227], [3.891, 6.66, 23.856], [5.042, 1.408, 24.284], [0.363, 4.746, 18.722], [6.72, 1.596, 20.575], [7.852, 8.408, 24.234], [5.687, 5.001, 18.664], [2.553, 7.098, 11.22], [9.852, 5.179, 14.047], [5.149, 4.98, 16.866], [8.674, 9.053, 12.739], [5.715, 6.653, 15.026], [4.062, 0.428, 13.792], [2.943, 4.028, 16.344], [1.072, 6.944, 13.224], [8.862, 2.216, 15.295], [3.812, 1.13, 19.944], [2.846, -0.14, 16.238], [6.192, 2.667, 10.366], [6.302, -0.288, 18.788], [6.538, 0.172, 15.64], [10.129, 8.421, 17.275]]}, "run_times": ["melt and quench of 2 cells with the learned potential PET-MAD, 64 runs (159 atoms): 1,761 to 6,635 s each on 4 vCPUs (AMD EPYC, Intel Xeon).", "r²SCAN relaxation, 123 runs (159 atoms): 126 to 4,817 s each on 16 vCPUs (AMD EPYC, Intel Xeon).", "HSE06 single point, 4 runs (159 atoms): 655 to 1,001 s each on 16 vCPUs (Intel Xeon)."]}